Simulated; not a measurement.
{"formula": "Na3NbBr7", "space_group": "Cm", "property": "magnetic ground state among collinear orders", "method": {"name": "r²SCAN+rVV10", "program": "dft", "known_error": "On insulators without a U in our tests, it told rightly whether a magnet has a net moment or is an antiferromagnet in 124 of 135, missed measured ordered moments by 0.4 μB on average, and gave an order to 9 of 22 that really have none. Its competing phases and elements may have used any of our builds. Put on one zero, their energies agreed within 0.13 meV per atom in nine of ten, but about one magnetic run in fifty ended in another state."}, "notes": ["The moments are spins alone, and a site's is that within a sphere whose radius is about 0.4 of its atom's shortest bond. That holds only a third to three quarters of a 4d or 5d ion's spin.", "Without a U, the gap in r²SCAN+rVV10 of a compound with moments on an open d shell can be several times too narrow."], "caution": "Some of these results are doubtful; see the notes after them.", "structure": {"cell": {"a": 11.714, "b": 8.87, "c": 7.043, "beta": 94.53}, "sites": [["Na", "2a", 0, 0, 0], ["Na", "4b", 0.1814, 0.2699, 0.4773], ["Nb", "2a", 0.6744, 0, 0.9821], ["Br", "2a", 0.0816, 0, 0.3795], ["Br", "2a", 0.5446, 0, 0.2623], ["Br", "2a", 0.8091, 0, 0.6934], ["Br", "4b", 0.0467, 0.296, 0.8084], ["Br", "4b", 0.3028, 0.2924, 0.1324]], "relaxed_in": "r²SCAN+rVV10", "starting_structure": "a calculated one from the Alexandria database"}, "values": {"magnetic_order": "antiferromagnetic", "kind_of_order_is_decided_in_this_method": false, "net_moment_μB_per_formula_unit": 0.0, "site_moments_μB": {"Nb": [0.69, -0.69]}, "list_of_orders": [{"order": "the ground state's order (spins opposed in all of the Nb–Nb pairs at 7.04 Å and none at 7.35 Å)", "energy_meV_per_magnetic_atom": -0.6}, {"order": "spins opposed in all of the Nb–Nb pairs at 7.04 Å and half at 7.35 Å", "energy_meV_per_magnetic_atom": -0.2}, {"order": "parallel spins", "energy_meV_per_magnetic_atom": 0}, {"order": "spins opposed in all of the Nb–Nb pairs at 7.04 Å and all at 7.35 Å", "energy_meV_per_magnetic_atom": 0.2}]}, "ground_state": {"method": "r²SCAN+rVV10", "program": "dft", "energy_above_hull_meV_per_atom": 93}, "notes_on_the_results": {"notes": ["By their coarse meshes of k-points, the list's energies can be several meV off.", "The magnetic order is undecided, since the lowest states are too close to rank with confidence. One of them has a net moment of 1.0 μB per formula unit, and the values are for another. Spins are opposed in all of the Nb–Nb pairs at 7.04 Å and in none at 7.35 Å. The spins form alternating (001) layers, 7.0 Å apart. With its spins parallel, the net moment is 1.00 μB per formula unit, which counts the spin outside the spheres too. The spins lie 7.0 Å or more apart and hardly couple, so they would be paramagnetic at all but the lowest temperatures.", "This is the lowest state found from seven collinear starts. The list's distances and energies, per Nb, are from rougher runs with fewer k-points, on the structure relaxed from parallel spins. With the full k-points, and relaxed only where that promised a gain, this state lies 0.6 meV per Nb below parallel spins. Relaxing this order promised next to no gain, so its structure is the one to which the parallel start relaxed. The gap depends on the order: in r²SCAN+rVV10 and on the same k-points, another state, with a net moment of 1.0 μB per formula unit, has a gap that is 0.14 eV narrower. In the rougher runs, an opposed order at +0.2 meV per Nb has a gap in r²SCAN+rVV10 that is 0.30 eV wider than parallel spins'. The list leaves out further states, from +0.5 up."]}}